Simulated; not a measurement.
{"formula": "ZrCoPdIn", "space_group": "F-43m", "property": "magnetic moments under pressure", "method": {"name": "r²SCAN, from cells of slightly less and more volume with the shape and atoms relaxed, at 0 K", "program": "dft", "known_error": "In our tests of r²SCAN on three strongly magnetic metals, the net moment's fall with pressure was within 12% of the measured one in two of them, but three times too small in YFe₂, and in 29 crystals whose d ln m/d ln V was 1 or more, another meta-GGA found no magnetic order in half, and typically differed by a factor of two in the rest."}, "notes": ["The remaining notes are on the crystal's structure and ground state.", "r²SCAN puts the magnetic metals Cr, Fe and Co too low in energy beside many of their compounds, so one that has been made can seem unstable, most of all where that element is among its competing phases.", "r²SCAN can give a metal moments that are too large, or that the real one lacks, and can choose the wrong order."], "caution": "The crystal's structure or ground state is in some doubt; see the notes after the results.", "structure": {"cell": {"a": 6.471}, "sites": [["Zr", "4a", 0, 0, 0], ["Co", "4c", 0.25, 0.25, 0.25], ["Pd", "4d", 0.75, 0.75, 0.75], ["In", "4b", 0.5, 0.5, 0.5]], "relaxed_in": "r²SCAN", "starting_structure": "a calculated one from the Open Quantum Materials Database"}, "values": {"log_moment_slope_with_log_volume": 0.63, "hydrostatic_bulk_modulus_GPa": 144}, "ground_state": {"method": "r²SCAN", "program": "dft", "energy_above_hull_meV_per_atom": 5, "magnetic_order": "antiferromagnetic"}, "notes_on_the_results": {"notes": ["With 2% less and more volume (steps of 0.02 in ln V), and the shape and atoms relaxed, in the same magnetic order, the pressure changes by +3.00 and −2.74 GPa, which is a bulk modulus of 144 GPa.", "The integral of the spin density's size, which is 0.52 μB per atom, changes by −1.27% when squeezed and by +1.24% when stretched, so d ln m/d ln V is 0.63.", "The remaining notes are on the crystal's structure and ground state.", "In its magnetic order, a distortion strains the crystal by up to 0.2%, which is averaged out in the structure that is given."]}, "run_times": {"this_property": ["r²SCAN relaxation in a fixed cell, 5 runs (8 atoms, 640 k-points, spin-polarised, 1 step): 9 to 22 s each on 16 vCPUs, summing to 79 s."]}}